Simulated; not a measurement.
{"formula": "SrTaO3", "space_group": "Pm-3m", "property": "relaxed structure and formation energy", "method": {"name": "r²SCAN", "program": "dft", "known_error": "On oxides and halides in our tests, it missed measured formation enthalpies by 0.07 eV per atom and volumes by 1% on average. Its competing phases and elements may have used any of our builds. Put on one zero, their energies agreed within 0.13 meV per atom in nine of ten, but about one magnetic run in fifty ended in another state."}, "notes": ["A learned potential took the relaxation's first steps, and DFT finished it. No distortion of lower symmetry was looked for, except any that an order of spins or orbitals brings, so the crystal may be unstable against one.", "The values with spin–orbit coupling rest on a further run, with no atom moved. All the others leave it out.", "The hull is built from a list of measured and predicted phases of these elements, in the same method. Most of those were relaxed by a learned potential and then loosely by DFT, which in a few left the potential's cell as it was.", "In our tests the cohesive energies of 22 transition metals missed by 0.4 eV per atom on average, and a compound carries its elements' errors in proportion.", "The states at the Fermi level are averaged over about 0.1 eV.", "The formation energy is relative to fcc Sr (ferromagnetic in r²SCAN, unlike the real metal; the moments lower that metal by about 8 meV per Sr atom), bcc Ta and O₂ molecules.", "The relaxed crystal is itself among the listed phases, one from the Materials Project."], "values": {"formation_energy_eV_per_atom": -3.122, "energy_above_hull_meV_per_atom": 74, "cohesive_energy_eV_per_atom": 6.78, "band_gap_eV": 0.0, "states_at_fermi_level_per_eV_per_atom": 0.22, "unenhanced_sommerfeld_coefficient_mJ_per_K2_per_mol_of_atoms": 0.53, "density_g_per_cm3": 8.02, "volume_Å3_per_atom": 13.1, "magnetic_order": "none", "formation_energy_with_spin_orbit_eV_per_atom": -3.119, "band_gap_with_spin_orbit_eV": 0.0, "states_at_fermi_level_with_spin_orbit_per_eV_per_atom": 0.22, "dimensions_of_bonding": 3, "is_polar": false, "nearest_neighbours_Å": {"Ta–O": 2.02, "Sr–O": 2.85}, "neighbours": {"Sr": "12 O at 2.85 Å [SrO₁₂ cuboctahedron]", "Ta": "6 O at 2.02 Å [TaO₆ octahedron]", "O": "2 Ta at 2.02 Å (180° apart) and 4 Sr at 2.85 Å"}, "shortest_distances_of_other_pairs_Å": {"Sr–Ta": 3.49}, "lowest_mixture_of_other_formulas": [{"formula": "Sr5Ta4O15", "space_group": "P-3c1", "share_of_atoms": 0.96, "formation_energy_eV_per_atom": -3.329, "structure_is_from": "the Materials Project"}, {"formula": "Ta", "space_group": "P-42_1m", "share_of_atoms": 0.04, "formation_energy_eV_per_atom": -0.01, "lies_below_the_elements_reference": true, "structure_is_from": "the Materials Project"}], "energy_above_that_mixture_meV_per_atom": 74}, "structure": {"cell": {"a": 4.032}, "sites": [["Sr", "1a", 0, 0, 0], ["Ta", "1b", 0.5, 0.5, 0.5], ["O", "3c", 0, 0.5, 0.5]], "relaxed_in": "r²SCAN", "before_relaxation": {"source": "a calculated one from the Materials Project", "space_group": "Pm-3m", "cell": {"a": 4.067}, "sites": [["Sr", "1a", 0, 0, 0], ["Ta", "1b", 0.5, 0.5, 0.5], ["O", "3c", 0, 0.5, 0.5]]}}, "notes_on_the_results": {"notes": ["Through its 12 O, Sr shares faces with 6 Sr and 8 Ta, and corners with 12 Sr. Through its 6 O, Ta shares faces with 8 Sr, and corners with 6 Ta (Ta–O–Ta 180°).", "Another structure of this formula, one built by analogy in space group Pnma, lies 2 meV per atom below the crystal, which counts as a tie, and has nearly the same volume.", "No lower state came from starting with parallel or opposed spins."]}, "run_times": {"relaxation_and_ground_state": ["r²SCAN single point, 10 runs: from 3 s (5 atoms, 432 k-points, light settings) to 6 s (5 atoms, 7×7×7 k-mesh, spin-polarised, light settings) on 4 vCPUs, summing to 47 s.", "r²SCAN single point (10 atoms, 216 k-points, spin-polarised, light settings): 3 s on 16 vCPUs (AMD EPYC).", "r²SCAN single point (10 atoms, 250 k-points, spin-polarised, light settings): 2 s on one H100 GPU.", "r²SCAN relaxation (5 atoms, 9×9×9 k-mesh, 5 steps): 5 s on 4 vCPUs (Intel Xeon 6975P-C).", "r²SCAN single point with band energies (5 atoms, 686 k-points, bands at 140 k-points): 7 s on 4 vCPUs (Intel Xeon 6975P-C).", "r²SCAN single point with density of states (5 atoms, 7×7×7 k-mesh, 14×14×14 k-mesh for the density of states): 5 s on 4 vCPUs (Intel Xeon 6975P-C).", "r²SCAN+SOC single point with density of states (5 atoms, 7×7×7 k-mesh, 14×14×14 k-mesh for the density of states): 10 s on 16 vCPUs (AMD EPYC).", "Together these used 7.7 vCPU-minutes and 2 s of an H100."]}}